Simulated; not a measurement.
{"formula": "YIn3S6", "space_group": "P2_1/m", "property": "dielectric response", "method": {"name": "r²SCAN perturbation theory, at 0 K", "program": "dft", "known_error": "In our tests against measurements, in r²SCAN, electronic permittivities of main-group and closed-shell compounds were typically 4% too high (65 crystals), and static ones from 20 to 40 were 16% off (20, mostly measured at room temperature)."}, "notes": ["The indices and the reflectance, at normal incidence, hold well below the gap and above the vibrations, and the polarisability is by Clausius and Mossotti's relation. A single permittivity is a mean over directions, and the single index and the reflectance follow from the mean electronic permittivity. The principal indices are listed lowest first, and the birefringence is their spread.", "Tensors have x along a and y in the plane of a and b, and a Born tensor is that of the atom at its site's listed position, with a row for each direction of the field. An element's sites are numbered in the structure's order.", "The listed frequencies are harmonic, at Γ and transverse, with each degenerate set given once. Stability away from Γ wasn't calculated.", "The remaining notes are on the crystal's structure and ground state.", "The gap in r²SCAN is typically 20 to 30% too narrow, by our tests."], "caution": "Some of these results are doubtful; see the notes after them.", "structure": {"cell": {"a": 10.85, "b": 3.852, "c": 11.221, "beta": 111.95}, "sites": [["Y", "2e", 0.2019, 0.25, 0.051], ["In", "2e", 0.334, 0.25, 0.4387], ["In", "2e", 0.5962, 0.25, 0.1692], ["In", "2e", 0.9824, 0.25, 0.7048], ["S", "2e", 0.1049, 0.25, 0.4515], ["S", "2e", 0.2396, 0.25, 0.7976], ["S", "2e", 0.5616, 0.25, 0.3961], ["S", "2e", 0.5895, 0.25, 0.9283], ["S", "2e", 0.7606, 0.25, 0.7449], ["S", "2e", 0.9631, 0.25, 0.101]], "relaxed_in": "r²SCAN", "starting_structure": "a calculated one from the Alexandria database"}, "values": {"static_permittivity": 20.1, "electronic_permittivity": 7.58, "ionic_permittivity": 12.5, "refractive_index": 2.75, "principal_refractive_indices": [2.678, 2.779, 2.801], "birefringence": 0.124, "reflectance_below_the_gap": 0.218, "electronic_polarisability_Å3_per_formula_unit": 35.7, "static_permittivity_tensor": [[17.5, 0, -0.3], [0, 22.5, 0], [-0.3, 0, 20.4]], "electronic_permittivity_tensor": [[7.85, 0, -0.03], [0, 7.72, 0], [-0.03, 0, 7.17]], "born_charges_e": [{"site": "Y", "mean": 3.87, "tensor": [[3.96, 0, -0.17], [0, 4.27, 0], [0.15, 0, 3.38]]}, {"site": "In1", "mean": 3.64, "tensor": [[3.56, 0, 0.59], [0, 3.97, 0], [0.9, 0, 3.39]]}, {"site": "In2", "mean": 3.86, "tensor": [[3.59, 0, -0.3], [0, 4.05, 0], [-0.56, 0, 3.94]]}, {"site": "In3", "mean": 3.62, "tensor": [[3.75, 0, 0.54], [0, 3.84, 0], [0.2, 0, 3.29]]}, {"site": "S1", "mean": -2.05, "tensor": [[-2.02, 0, -0.23], [0, -2.31, 0], [-0.28, 0, -1.82]]}, {"site": "S2", "mean": -2.38, "tensor": [[-2.98, 0, -0.25], [0, -2.33, 0], [-0.04, 0, -1.82]]}, {"site": "S3", "mean": -2.61, "tensor": [[-2.47, 0, 0.39], [0, -2.29, 0], [0.32, 0, -3.06]]}, {"site": "S4", "mean": -2.62, "tensor": [[-3.09, 0, -0.33], [0, -2.9, 0], [-0.28, 0, -1.88]]}, {"site": "S5", "mean": -2.63, "tensor": [[-1.86, 0, -0.01], [0, -3.01, 0], [0.07, 0, -3.01]]}, {"site": "S6", "mean": -2.71, "tensor": [[-2.43, 0, -0.23], [0, -3.28, 0], [-0.49, 0, -2.42]]}], "infrared_active_frequencies_cm-1": [41, 63, 66, 82, 86, 90, 128, 135, 145, 155, 159, 176, 179, 190, 205, 207, 213, 221, 233, 257, 262, 273, 281, 288, 306, 312, 333], "permittivity_that_each_adds": [0.53, 0.1, 0.05, 0.04, 0.3, 1.25, 0.4, 0.25, 0.12, 0.17, 0.4, 1.16, 2.95, 1.06, 1.64, 0.29, 0.32, 0.49, 0.48, 0.24, 0.07, 0.07, 0.05, 0.03, 0.01, 0.01, 0.06], "other_optical_frequencies_cm-1": [48, 62, 67, 67, 73, 74, 102, 103, 119, 133, 144, 161, 173, 186, 190, 202, 210, 225, 237, 245, 246, 255, 262, 263, 280, 284, 302, 303, 321, 343], "highest_polar_longitudinal_frequency_cm-1": 345}, "ground_state": {"method": "r²SCAN", "program": "dft", "energy_above_hull_meV_per_atom": 34, "magnetic_order": "none"}, "notes_on_the_results": {"notes": ["The k-mesh may be coarse for the vibrations. It wasn't refined further, since a small error in their forces would change the static permittivity by under 4%.", "Of the 12.5 that the ions add to the mean permittivity, 2.95 comes from the vibration at 179 cm⁻¹ (kinetic energy 75% S and 19% Y), 1.64 from that at 205 cm⁻¹ (78% S and 14% In) and 1.25 from that at 90 cm⁻¹ (70% In and 21% S). The lowest vibration that adds 0.1 or more is at 41 cm⁻¹ (71% In and 22% S), and adds 0.53. The polar vibrations' mean frequency, weighted by what each adds and taken over inverse squares, is 121 cm⁻¹.", "The lowest optical vibration's kinetic energy is 71% In and 22% S, and the highest one's 91% S.", "The structure's symmetry forbids piezoelectricity."]}, "run_times": {"this_property": ["r²SCAN DFPT Γ-point phonons, permittivity and Born charges with their ground state (20 atoms, 40 k-points, further k-points of its own for the field's response): 5.2 min on 4 vCPUs (AMD EPYC)."]}}